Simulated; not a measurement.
{"formula": "Hf3Zr3FeAl2", "space_group": "P-62m", "property": "magnetocrystalline anisotropy and orbital moments", "method": {"name": "r²SCAN with spin–orbit coupling, in the projected form, by second variation, summed by tetrahedra", "program": "dft", "known_error": "On 20 ferromagnetic metals in our tests, given their measured structures and orders, it had the measured easy direction for 16 and the anisotropy constant within a factor of two for 10, but another order can reverse its sign. r²SCAN has no unique form for spins that can tilt. On 60 random magnets with small cells, in the DFT code but with smearing, older PAW data and coarser k-meshes, the spin–orbit part in its multicollinear form, which we trust less, differed from the projected form's by a median of 21%, and had the other sign for 6. In the projected form, second variation came within 10% of self-consistent runs for 56 of the 58 of those that had both."}, "notes": ["With so heavy an element, second variation can be a third off a self-consistent result.", "The anisotropy is for 0 K, and includes the dipolar energy. We haven't tested the orbital moments against measurements.", "The remaining notes are on the crystal's structure and ground state.", "r²SCAN puts the magnetic metals Cr, Fe and Co too low in energy beside many of their compounds, so one that has been made can seem unstable, most of all where that element is among its competing phases.", "r²SCAN can give a metal moments that are too large, or that the real one lacks, and can choose the wrong order."], "values": {"anisotropy_constant_MJ_per_m3": -0.49, "anisotropy_energy_meV_per_magnetic_atom": -0.54, "easy_plane_at_right_angles_to": "c", "direction_is_clear_of_the_k_point_error": true, "orbital_moments_μB": {"spins along c": {"Hf": -0.007, "Zr": -0.007, "Fe": 0.041}, "spins along [210]": {"Hf": -0.008, "Zr": -0.013, "Fe": 0.038}}}, "structure": {"cell": {"a": 7.917, "c": 3.288}, "sites": [["Hf", "3f", 0.3944, 0, 0], ["Zr", "3g", 0.7466, 0, 0.5], ["Fe", "1a", 0, 0, 0], ["Al", "2d", "1/3", "2/3", 0.5]], "relaxed_in": "r²SCAN", "starting_structure": "a calculated one from the Open Quantum Materials Database"}, "ground_state": {"method": "r²SCAN", "program": "dft", "energy_above_hull_meV_per_atom": 65, "magnetic_order": "antiferromagnetic"}, "notes_on_the_results": {"notes": ["In the calculated order, spins are parallel out to 6.58 Å, and opposed in 2/3 of the Fe–Fe pairs at 7.92 Å and in 2/3 at 8.57 Å. The real crystal's pattern can be another.", "Spin–orbit coupling is added to the collinear state by second variation. In r²SCAN the spin moments within atomic spheres are Zr ±0.12, Fe ±1.46 μB.", "The spins lie in the plane at right angles to c. Along c they cost 0.54 meV per magnetic atom more, so K = −0.49 MJ/m³, to within about 0.08 from the k-points and how they are summed. The order has less symmetry than the crystal, and this is for the domain whose spins are reversed by the shortest step along [110] and kept by that along b.", "In meV per magnetic atom, the energy along [210] less that along c is made of −0.49 from spin–orbit coupling in second variation with smearing, −0.06 from removing the smearing and +0.01 from the dipolar fields between the atoms (without a sample's shape). Half the change in each element's spin–orbit energy is Hf −0.61, Zr +0.07, Fe +0.08, Al +0.01. That splits what two elements cause together equally between them, and would add up to the first part if second order were exact.", "Orbital moments are means over a site's atoms, projected on orthogonalised (Löwdin) atomic orbitals, in second variation, and positive where parallel to the atom's spin.", "The dipolar part is summed over the spin density of the run without spin–orbit coupling. It leaves out each atom's field on itself, taking an atom to be all the points that lie nearest to it.", "In its projected form, r²SCAN sees the spin density only along the direction that is being tested, so a tilt of the spins away from that direction has no exchange field.", "The finest k-mesh has 960 points. The directions' energies are summed on it by tetrahedra, which have no smearing but converge more slowly with the k-mesh. The density, the spin and orbital moments and the elements' shares have a Gaussian smearing of 0.1 eV. The PAW data and the cutoff, of 561 eV, are the defaults of the DFT code."]}, "run_times": {"this_property": ["r²SCAN single point (18 atoms, 120 k-points, spin-polarised): 49 s on 8 vCPUs (Intel Xeon).", "NumPy and SciPy, dipolar sum over the spin density: 6 s on 8 vCPUs (Intel Xeon).", "r²SCAN single point with force-theorem magnetic anisotropy, continued from the converged state (18 atoms, 120 k-points, 960-point k-mesh for the non-self-consistent bands, spin-polarised): 9.9 min on 8 vCPUs (Intel Xeon).", "Together these used 87 vCPU-minutes."]}}